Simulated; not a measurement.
{"formula": "In4Ga", "space_group": "P4/nbm", "property": "electric field gradients and quadrupole couplings", "method": {"name": "r²SCAN", "program": "dft", "known_error": "In our tests on 74 crystals, 83 quadrupole couplings of various elements lay typically 10% from the measured ones, and within 25% four times in five, though small ones can be far off."}, "notes": ["The gradients are for atoms at rest. Vzz is the tensor's principal value of largest size. A coupling is the size of eQVzz/h, for the isotope's tabulated quadrupole moment Q (Stone, IAEA, INDC(NDS)-0833, 2021).", "Spin–orbit coupling is left out, which can move the gradients at and beside In. In our tests it moved some heavy elements' by next to nothing, and Bi's in Bi₂Se₃ by over half."], "caution": "Some of these results are doubtful; see the notes after them.", "structure": {"origin_choice": 2, "cell": {"a": 6.454, "c": 6.09}, "sites": [["In", "8m", 0.0755, 0.9245, 0.2743], ["Ga", "2a", 0.25, 0.25, 0]], "relaxed_in": "r²SCAN", "starting_structure": "a calculated one from the Alexandria database"}, "values": {"sites": {"In": {"Vzz_1e21_V_per_m2": 2.22, "asymmetry": 0.14, "isotope": "115In", "quadrupole_coupling_size_MHz": 41.5, "highest_NQR_line_MHz": 6.9}, "Ga": {"Vzz_1e21_V_per_m2": 0.87, "asymmetry": 0.0, "Vzz_axis": "along c", "isotope": "69Ga", "quadrupole_coupling_size_MHz": 3.61, "highest_NQR_line_MHz": 1.8}}}, "ground_state": {"method": "r²SCAN", "program": "dft", "energy_above_hull_meV_per_atom": 12, "magnetic_order": "none"}, "notes_on_the_results": {"notes": ["At Ga, a coarser mesh of k-points changes the gradient by 9%.", "By Löwdin's projections, Ga's p orbital along the axis of Vzz holds 0.73 electrons, and the two across it 0.75 each on average. These counts move charge from anions to cations, so they compare only between sites with like neighbours, and to about 0.03 electron. In our tests an imbalance of under 0.2 electron followed the gradient poorly.", "At In, a coarser mesh of k-points may change the gradient by up to a quarter, or by 0.04 × 10²¹ V/m² where it is small."]}, "run_times": {"this_property": ["r²SCAN single point with electric field gradients (10 atoms, 1,568 k-points): 14 s on 16 vCPUs (AMD EPYC).", "r²SCAN single point with electric field gradients (10 atoms, 686 k-points): 24 s on 4 vCPUs (AMD EPYC).", "r²SCAN single point (10 atoms, 360 k-points): 15 s on 4 vCPUs (AMD EPYC).", "Together these used 6.3 vCPU-minutes."]}}